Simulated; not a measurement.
{"material": "amorphous SiO₂/largely crystalline HfO₂ with an oxide layer of 75% Al and 25% Zr", "family": "dipole layers between amorphous silica and largely crystalline hafnia", "design": {"dopant": "Al", "codopant": "Zr", "share": 25}, "added_cations_1e14_per_cm2": {"Al": 5.44, "Zr": 1.81}, "method": "Learned potentials made this structure. NEP89 quenched the two films, and PET-MAD relaxed them, and then, with every mass set to 25 u, melted the middle of the stack at 5000 K, held it at 3200 K for 4.5 ps, cooled it to 1400 K in 9 ps and then to 100 K, and relaxed it. r²SCAN at 500 eV (PAW, Γ point, dipole correction) then relaxed it for up to 12 steps, towards 0.12 eV/Å. Atoms tagged 0 stayed where the potentials put them, and those tagged 2 moved as one body. The undoped stacks' and crystalline oxides' values were calculated beforehand in the DFT code, with the same PAW files. A threshold shift is the vacuum step of a blank, which is the same stack with a layer of HfO₂, less this stack's.", "check_against_measurements": "This method missed its check: for six elements, differences between mean shifts were 0.32 V off, where 0.25 was allowed and predicting no change gives 0.44. That supports a large change's direction, and not its size. The other quantities are unchecked. Measured with Al alone, in other stacks: +40 mV for each 10¹⁴/cm² (Suarez-Segovia et al., IEEE Electron Device Letters), and +0.12 V for 0.56 nm of its oxide (Zheng et al., IEEE Transactions on Electron Devices, 2022). No measured shift was compared for Zr.", "limits": "There is no silicon channel, gate metal or fixed charge, and the layer was put at the interface by hand. The potentials have no explicit long-range electrostatics. PET-MAD's energies favour large dipoles more than r²SCAN's do, so it probably exaggerates differences between layers. The slab's free faces can set its gap. The melt's height is fixed by an assumed volume for each oxide, which the added thickness mostly repeats.", "note": "This is one small glass. Its step scatters from glass to glass by 0.6 to 1.2 V, depending on the layer, so only the mean of many is a prediction. A state's shares are as the DFT code divides it among the atoms, and another division would give other shares.", "zero_of_the_shifts": "The blank only adds HfO₂ to HfO₂, which should shift nothing, yet its vacuum step lies 0.26 ± 0.05 V from that of the stack with no layer, for an unknown cause. So the zero of these shifts is unsure by about that much, and those from the blank were mostly more negative than the measured ones.", "threshold_shift_of_all_cells_V": {"mean": 0.137, "standard_error": 0.077, "cells": 126, "mean_from_the_stack_with_no_layer": 0.397}, "r2SCAN": {"vacuum_step_hafnia_less_silica_eV": -2.786, "slab_gap_eV": 3.403, "highest_filled_state_shares": {"O": 0.96, "Si": 0.02, "Hf": 0.0, "Al": 0.02, "Zr": 0.0}, "lowest_empty_state_shares": {"O": 0.39, "Si": 0.0, "Hf": 0.61, "Al": 0.0, "Zr": 0.0}, "threshold_shift_V": 1.227, "largest_force_left_eV_per_angstrom": 0.08, "dopants": {"Al": {"effective_coordination_number": 3.88, "oxygen_bond_angstrom": 1.766, "share_of_its_oxygens_on_Si": 0.47, "share_of_its_oxygens_on_Hf": 0.42}, "Zr": {"effective_coordination_number": 4.56, "oxygen_bond_angstrom": 2.012, "share_of_its_oxygens_on_Si": 0.2, "share_of_its_oxygens_on_Hf": 0.5}}, "Si_O_Si_bridges": 42, "oxygens_on_one_Si": 12, "O_O_bonds": 0}, "structure_from_the_learned_potentials": {"cell_angstrom": [10.5, 10.5, 29.0], "elements": "O O Si O O O O Si Si O O Si O O O Si O O Si Si Si O O Si O O O Si O O Si Si O O O O O Si Si O O O Si Si O O Si O O Si O O O O O O O O O Si O Si Si O O O O Si Si O O Si O Hf O Hf O Hf Hf O O Hf Hf O O O O Hf O O O O O O O Hf O Hf O Hf O Hf O O Hf O O Hf O O O Hf O Hf O O O O O Hf O O O Hf O O O O Hf Hf O Hf Hf Hf O O O Hf O O O O O Hf Al O O Al O Al O Al Zr Al O O O Al O O O Zr O O O", "tags": "011101000101001110010010000011001100010010101110111010100001101011110111112211121121222211222112111112122111222222221111121112121221121222211222111111111111111111111", "positions_angstrom": [[2.293, 9.936, 7.377], [7.567, 0.676, 10.45], [5.752, 7.467, 12.649], [2.672, 5.097, 11.078], [10.026, 10.475, 7.583], [0.244, 9.077, 15.437], [7.614, 9.796, 6.274], [3.198, 8.731, 6.783], [0.568, 2.601, 8.85], [4.519, 1.261, 12.577], [9.346, 1.275, 5.486], [3.739, 1.234, 11.181], [1.461, 1.271, 8.858], [9.196, 4.045, 5.617], [4.357, 8.012, 13.442], [6.358, 5.862, 10.108], [6.152, 6.168, 13.518], [6.15, 9.936, 8.429], [1.002, 10.329, 8.277], [8.696, 4.51, 11.837], [3.392, 6.002, 7.659], [3.493, 7.612, 7.936], [7.706, 7.65, 15.569], [0.441, 7.893, 5.983], [5.853, 1.203, 6.468], [0.282, 7.858, 7.624], [1.754, 5.787, 7.726], [6.083, 5.442, 6.925], [5.813, 7.132, 11.019], [4.748, 0.275, 10.337], [0.398, 6.431, 8.435], [9.341, 2.633, 6.406], [7.846, 5.385, 10.698], [3.631, 2.696, 10.461], [2.081, 8.043, 5.711], [0.166, 2.857, 7.308], [4.703, 9.292, 6.301], [3.841, 4.272, 10.204], [6.062, 10.117, 6.813], [10.09, 9.16, 5.402], [2.797, 2.882, 13.559], [6.029, 2.026, 8.928], [3.963, 7.718, 14.999], [9.2, 10.286, 6.177], [0.796, 9.603, 9.789], [1.221, 3.865, 9.533], [0.848, 10.334, 11.279], [9.614, 5.577, 7.839], [10.017, 0.765, 11.508], [4.214, 2.176, 13.873], [9.629, 2.324, 9.558], [6.267, 6.156, 8.368], [3.378, 8.836, 16.04], [4.55, 5.86, 6.458], [2.257, 0.621, 11.367], [10.116, 6.56, 5.471], [7.469, 5.895, 6.152], [5.995, 3.833, 6.929], [8.076, 2.392, 7.386], [6.16, 0.56, 9.615], [6.789, 8.67, 12.886], [9.087, 5.544, 6.262], [8.848, 1.65, 10.801], [3.85, 4.76, 8.629], [0.79, 9.411, 12.64], [10.359, 4.644, 11.656], [5.362, 4.662, 10.581], [1.093, 5.003, 10.682], [6.465, 2.39, 7.411], [8.339, 2.923, 11.688], [0.586, 6.417, 10.01], [10.334, 8.886, 13.838], [6.359, 4.791, 19.894], [8.346, 0.384, 19.284], [4.723, 0.522, 21.589], [8.215, 1.784, 23.168], [2.821, 7.233, 19.678], [1.151, 6.085, 19.461], [2.923, 3.513, 18.09], [6.461, 2.935, 23.597], [6.814, 4.69, 16.036], [6.504, 8.461, 17.258], [9.961, 4.369, 22.066], [1.064, 9.588, 17.987], [4.722, 5.772, 21.583], [9.968, 0.493, 23.542], [1.212, 0.527, 21.584], [4.717, 7.031, 23.165], [5.094, 10.241, 17.649], [7.165, 6.899, 18.342], [9.97, 8.184, 23.595], [8.218, 8.5, 21.782], [4.72, 8.498, 21.776], [6.593, 9.829, 19.908], [4.833, 7.829, 18.435], [4.716, 1.784, 23.168], [6.804, 1.826, 19.213], [4.603, 6.105, 19.462], [1.043, 4.657, 17.985], [6.284, 3.539, 18.006], [8.983, 9.89, 14.022], [1.212, 1.784, 23.167], [8.286, 4.109, 18.212], [1.212, 3.251, 21.775], [1.214, 7.035, 23.162], [3.058, 10.162, 19.689], [1.494, 2.103, 18.454], [10.067, 3.094, 18.472], [6.472, 0.493, 23.54], [4.715, 3.246, 21.773], [2.964, 5.742, 23.527], [9.968, 9.621, 22.068], [8.211, 5.777, 21.585], [2.963, 4.365, 22.063], [8.212, 3.25, 21.777], [1.206, 5.775, 21.582], [8.43, 9.342, 17.719], [2.915, 4.655, 19.868], [2.899, 6.509, 15.02], [10.137, 8.182, 17.151], [9.174, 1.456, 17.524], [2.965, 8.182, 23.593], [4.596, 4.841, 17.897], [5.08, 0.643, 19.464], [6.25, 2.203, 16.516], [6.466, 5.742, 23.541], [10.047, 4.596, 19.996], [6.465, 8.183, 23.598], [2.986, 8.683, 18.001], [6.471, 9.617, 22.071], [8.223, 0.526, 21.586], [1.052, 0.423, 19.495], [8.274, 5.745, 19.44], [6.464, 4.368, 22.067], [0.629, 4.637, 14.511], [9.963, 2.936, 23.595], [2.965, 0.492, 23.535], [8.217, 7.032, 23.169], [2.964, 2.933, 23.593], [2.487, 3.75, 16.149], [9.938, 9.774, 20.002], [1.217, 8.501, 21.771], [9.962, 5.743, 23.537], [2.968, 9.617, 22.068], [9.793, 5.82, 14.251], [8.531, 4.979, 13.386], [0.544, 1.814, 15.201], [7.466, 9.038, 14.39], [4.426, 2.343, 18.609], [1.568, 3.11, 14.694], [10.092, 6.402, 16.006], [5.407, 0.676, 16.134], [1.537, 5.634, 16.069], [6.801, 3.207, 15.06], [9.88, 1.784, 19.901], [8.265, 2.325, 14.757], [1.583, 7.176, 17.535], [6.599, 6.212, 15.182], [4.1, 1.197, 15.176], [5.459, 3.178, 14.022], [9.99, 7.368, 13.501], [9.365, 0.987, 15.488], [6.63, 10.01, 15.61], [5.31, 7.262, 15.875], [9.889, 7.001, 18.989]]}, "structure_after_r2SCAN": {"cell_angstrom": [10.5, 10.5, 29.0], "elements": "O O Si O O O O Si Si O O Si O O O Si O O Si Si Si O O Si O O O Si O O Si Si O O O O O Si Si O O O Si Si O O Si O O Si O O O O O O O O O Si O Si Si O O O O Si Si O O Si O Hf O Hf O Hf Hf O O Hf Hf O O O O Hf O O O O O O O Hf O Hf O Hf O Hf O O Hf O O Hf O O O Hf O Hf O O O O O Hf O O O Hf O O O O Hf Hf O Hf Hf Hf O O O Hf O O O O O Hf Al O O Al O Al O Al Zr Al O O O Al O O O Zr O O O", "tags": "011101000101001110010010000011001100010010101110111010100001101011110111112211121121222211222112111112122111222222221111121112121221121222211222111111111111111111111", "positions_angstrom": [[2.293, 9.936, 7.377], [7.573, 0.681, 10.449], [5.884, 7.575, 12.348], [2.678, 5.101, 11.077], [10.026, 10.475, 7.583], [0.526, 9.096, 15.208], [7.614, 9.796, 6.274], [3.198, 8.731, 6.783], [0.568, 2.601, 8.85], [4.628, 1.2, 12.499], [9.346, 1.275, 5.486], [3.783, 1.245, 11.131], [1.461, 1.271, 8.858], [9.196, 4.045, 5.617], [4.591, 8.226, 13.188], [6.374, 5.871, 10.038], [6.199, 6.212, 13.149], [6.15, 9.936, 8.429], [1.002, 10.329, 8.277], [8.702, 4.519, 11.793], [3.392, 6.002, 7.659], [3.493, 7.612, 7.936], [7.873, 7.59, 15.138], [0.441, 7.893, 5.983], [5.853, 1.203, 6.468], [0.282, 7.858, 7.624], [1.754, 5.787, 7.726], [6.083, 5.442, 6.925], [5.822, 7.234, 10.752], [4.732, 0.251, 10.271], [0.398, 6.431, 8.435], [9.341, 2.633, 6.406], [7.853, 5.398, 10.682], [3.688, 2.712, 10.435], [2.081, 8.043, 5.711], [0.166, 2.857, 7.308], [4.703, 9.292, 6.301], [3.86, 4.292, 10.204], [6.062, 10.117, 6.813], [10.09, 9.16, 5.402], [3.104, 3.048, 13.313], [6.029, 2.026, 8.928], [4.204, 7.801, 14.706], [9.2, 10.286, 6.177], [0.836, 9.587, 9.758], [1.215, 3.86, 9.549], [0.912, 10.364, 11.201], [9.614, 5.577, 7.839], [10.056, 0.757, 11.48], [4.472, 2.272, 13.691], [9.627, 2.326, 9.554], [6.267, 6.156, 8.368], [3.729, 8.926, 15.785], [4.55, 5.86, 6.458], [2.278, 0.708, 11.339], [10.116, 6.56, 5.471], [7.469, 5.895, 6.152], [5.995, 3.833, 6.929], [8.076, 2.392, 7.386], [6.166, 0.558, 9.601], [7.038, 8.678, 12.51], [9.087, 5.544, 6.262], [8.861, 1.642, 10.79], [3.85, 4.76, 8.629], [0.975, 9.362, 12.481], [10.36, 4.658, 11.657], [5.374, 4.709, 10.586], [1.103, 5.013, 10.676], [6.465, 2.39, 7.411], [8.355, 2.928, 11.678], [0.588, 6.42, 10.01], [10.539, 8.813, 13.654], [6.776, 4.866, 19.525], [8.74, 0.447, 18.929], [5.148, 0.591, 21.231], [8.64, 1.853, 22.81], [3.247, 7.278, 19.376], [1.572, 6.127, 19.125], [3.331, 3.564, 17.691], [6.886, 3.004, 23.238], [7.09, 4.671, 15.706], [6.823, 8.431, 16.85], [10.386, 4.438, 21.707], [1.488, 9.643, 17.677], [5.148, 5.841, 21.225], [10.393, 0.562, 23.184], [1.637, 0.596, 21.226], [5.142, 7.1, 22.807], [5.446, 10.262, 17.364], [7.661, 6.944, 17.915], [10.396, 8.254, 23.236], [8.644, 8.569, 21.423], [5.145, 8.568, 21.418], [7.009, 9.903, 19.581], [5.256, 7.823, 18.105], [5.141, 1.853, 22.81], [7.217, 1.886, 18.864], [4.996, 6.101, 19.111], [1.441, 4.702, 17.657], [6.685, 3.58, 17.592], [9.214, 9.832, 13.812], [1.638, 1.853, 22.808], [8.702, 4.149, 17.833], [1.637, 3.32, 21.417], [1.639, 7.104, 22.803], [3.461, 10.217, 19.388], [1.914, 2.16, 18.102], [10.483, 3.138, 18.12], [6.897, 0.562, 23.181], [5.14, 3.315, 21.415], [3.39, 5.811, 23.169], [10.393, 9.69, 21.71], [8.636, 5.846, 21.226], [3.389, 4.434, 21.704], [8.638, 3.319, 21.419], [1.632, 5.844, 21.223], [8.769, 9.411, 17.318], [3.332, 4.69, 19.508], [3.029, 6.697, 14.607], [10.504, 8.267, 16.977], [9.584, 1.482, 17.211], [3.39, 8.251, 23.235], [4.992, 4.882, 17.525], [5.503, 0.726, 19.125], [6.674, 2.174, 16.173], [6.891, 5.811, 23.183], [10.457, 4.635, 19.642], [6.89, 8.252, 23.24], [3.404, 8.732, 17.742], [6.896, 9.686, 21.712], [8.648, 0.595, 21.228], [1.467, 0.5, 19.143], [8.687, 5.778, 19.058], [6.889, 4.438, 21.709], [0.766, 4.637, 14.355], [10.388, 3.005, 23.236], [3.39, 0.562, 23.177], [8.642, 7.101, 22.811], [3.389, 3.002, 23.235], [2.837, 3.905, 15.791], [10.34, 9.836, 19.632], [1.642, 8.57, 21.413], [10.387, 5.812, 23.179], [3.393, 9.686, 21.71], [9.915, 5.813, 14.163], [8.542, 4.976, 13.392], [0.925, 1.835, 14.963], [7.671, 9.026, 14.031], [4.835, 2.396, 18.238], [1.843, 3.192, 14.429], [10.348, 6.478, 15.861], [5.694, 0.707, 15.842], [1.817, 5.739, 15.756], [7.209, 3.199, 14.684], [10.298, 1.849, 19.562], [8.652, 2.257, 14.465], [1.986, 7.214, 17.256], [6.779, 6.152, 14.764], [4.336, 1.419, 15.083], [5.811, 3.163, 13.712], [10.188, 7.298, 13.327], [9.768, 0.941, 15.208], [6.779, 9.95, 15.238], [5.5, 7.175, 15.554], [10.313, 7.076, 18.759]]}, "run_times": ["melt and quench of 2 cells with the learned potential PET-MAD, 64 runs (165 atoms): 2,112 to 6,407 s each on 4 vCPUs (AMD EPYC, Intel Xeon).", "r²SCAN relaxation, 128 runs (165 atoms): 99 to 1,020 s each on 16 vCPUs (AMD EPYC, Intel Xeon).", "HSE06 single point, 3 runs (165 atoms): 383 to 416 s each on 16 vCPUs (AMD EPYC)."]}